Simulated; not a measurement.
{"formula": "NaCuCo2Cl6", "space_group": "C2/c", "property": "magnetic ground state among collinear orders", "method": {"name": "r²SCAN+U+rVV10 (U = 2.3 eV on Co)", "program": "dft", "known_error": "On oxides and halides with a U in our tests, it told rightly whether a magnet has a net moment or is an antiferromagnet in 158 of 184, missed measured ordered moments by 0.3 μB on average, and gave an order to 10 of 11 that really have none. Its competing phases and elements may have used any of our builds. Put on one zero, their energies agreed within 0.13 meV per atom in nine of ten, but about one magnetic run in fifty ended in another state."}, "notes": ["The moments are spins alone, and a site's is that within a sphere whose radius is about 0.4 of its atom's shortest bond.", "A label such as Cl1 counts that element's sites, in the structure's order.", "r²SCAN binds monovalent Cu in halides too weakly against divalent Cu and the metal, by 0.3 to 0.5 eV for each Cu atom in our tests against measurement. So it makes the real CuCl, CuBr and CuI unstable, and halides with less Cu too stable.", "In our tests on five chlorides and bromides, the gap in r²SCAN with a U was up to 1.5 eV too narrow."], "caution": "Some of these results are doubtful; see the notes after them.", "values": {"magnetic_order": "antiferromagnetic", "kind_of_order_is_decided_in_this_method": true, "net_moment_μB_per_formula_unit": 0.0, "site_moments_μB": {"Co": [2.57, -2.57], "Cl1": [0.04, -0.04], "Cl2": [0.04, -0.04]}, "list_of_orders": [{"order": "the ground state's order (spins opposed in all of the Co–Co pairs at 3.83 Å, none at 4.82 Å and all at 5.34 Å)", "energy_meV_per_magnetic_atom": -10.5}, {"order": "spins opposed in all of the Co–Co pairs at 3.83 Å, all at 4.82 Å and none at 5.34 Å", "energy_meV_per_magnetic_atom": -9.8}, {"order": "spins opposed in all of the Co–Co pairs at 3.83 Å, none at 4.82 Å and none at 5.34 Å", "energy_meV_per_magnetic_atom": -9.4}, {"order": "spins opposed in all of the Co–Co pairs at 3.83 Å, all at 4.82 Å and all at 5.34 Å", "energy_meV_per_magnetic_atom": -9.0}, {"order": "parallel spins", "energy_meV_per_magnetic_atom": 0}]}, "structure": {"cell": {"a": 12.601, "b": 11.632, "c": 6.755, "beta": 109.56}, "sites": [["Na", "4e", 0, 0.1128, 0.25], ["Cu", "4e", 0, 0.7853, 0.25], ["Co", "8f", 0.1862, 0.422, 0.224], ["Cl", "8f", 0.1227, 0.2502, 0.0698], ["Cl", "8f", 0.1226, 0.0734, 0.6565], ["Cl", "8f", 0.1253, 0.422, 0.5101]], "relaxed_in": "r²SCAN+U+rVV10 (U = 2.3 eV on Co)", "starting_structure": "a calculated one from the Alexandria database"}, "ground_state": {"method": "r²SCAN+U+rVV10", "program": "dft", "energy_above_hull_meV_per_atom": 71}, "notes_on_the_results": {"notes": ["By their coarse meshes of k-points, the list's energies can be several meV off.", "Spins are opposed in all of the Co–Co pairs at 3.83 Å and in none at 4.82 Å. The spins form alternating (001) layers, 3.2 Å apart.", "This is the lowest state found from 11 collinear starts. The list's distances and energies, per Co, are from rougher runs with fewer k-points, on the structure relaxed from parallel spins. With the full k-points, and relaxed only where that promised a gain, this state lies 10.4 meV per Co below parallel spins. Relaxing this order promised next to no gain, so its structure is the one to which the parallel start relaxed. The list leaves out further states, from −5.2 up.", "The electrons with a U may settle in several states, and this is the lowest that a search found in this cell."]}}